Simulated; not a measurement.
{"step": "SiH3CH3* → SiH2CH3* + H*", "covered_by": "(EtCp)*, 3 in the cell, or 1.9 a nm²", "abbreviations": {"EtCp": "ethylcyclopentadienyl, C7H9"}, "face": "NiSi(111)", "about": "Part of a network of reactions for the thermal atomic layer deposition of NiSi on itself. The slab was cut from the crystal at rev-vdW-DF2's lattice (a = 5.156, b = 3.364, c = 5.600 Å), and is 8.2 Å thick, with its lowest 57% of atoms held and Ni and Si outermost. In rev-vdW-DF2 it had the lowest surface energy, by only 1 to 3%, of 39 endings of 9 low-index faces that aren't polar, each in its smallest cell, at chemical potentials midway between those of the film's equilibria with its two neighbouring solids. In rev-vdW-DF2's tests of this slab with Cl, CO and an adatom, a finer k-mesh than the energies' moved an energy of adsorption by up to 0.01 eV (0.8%), a wider cell (where the site was the same) by 0.009 eV (0.7%), and more held layers by 0.03 eV (2.3%), where the percentages are of those energies' mean size.", "method": "Plane-wave PAW DFT in our DFT code. rev-vdW-DF2 made the structures and vibrations, from starts that learned potentials proposed, and r²SCAN+rVV10, optB88-vdW and RPBE are single points on those structures. optB88-vdW is close kin to rev-vdW-DF2, so their agreement shows little. RPBE has no dispersion, so it binds large fragments too weakly, to the slab and to each other. A star marks what is adsorbed. Energies are electronic, with no zero-point energy unless they say so. PET-MAD ran with D3 dispersion. The slab is Ni56Si64, with its lowest 68 atoms held, in a cell of 1.54 nm² by 27.5 Å, with a dipole correction. Its k-mesh is 2×2 shifted for structures and 3×3 shifted for energies, which are extrapolated from a Gaussian smearing of 0.2 eV. Each energy had a search for lower electronic states. rev-vdW-DF2's also tested for a magnet, and the other methods have spin only where it found one. In a bond or a structure the slab's atoms are marked (s) and the layer's (l), and z is from the slab's highest atom under the layer alone. Atoms count as bonded within 1.22 times the sum of their covalent radii plus 0.1 Å, and hollows of different stacking aren't told apart. Wavenumbers are with the slab held still, so by the reduced mass the stretch of a bond to one of its atoms is too low, by up to about half where that atom is much the lighter. The layer is held still too, so the stretch of a heavy atom's bond to one of its light atoms can be several times too low. The layer's copies are spectators, and whatever the equation names is added to them. Every structure has that same count, which stay whole on the slab but are arranged anew, and its energy is taken against the layer alone, as its own search arranged it, which needn't be the lowest way. What is added can squeeze the spectators into the rest of a small cell, which can cost more than on a wide face at this coverage. Only a metal atom that is added, bare or in a complex, may bond to spectators, and not if one of its ligands is their like. Any other bond to one counts as another species, and so as another step. Whether such a layer would form, or last at a process's temperature, isn't tested here. Each reactant and product is at its lowest found, in a cell of its own with the whole layer. But SiH3CH3* was sought by landing the free molecule, so a lower form may lie behind a barrier. A path may pass through such a form, and the values still count from the given one.", "the_layer_alone_in_rev-vdW-DF2": {"copies_by_their_bonds": {"C to 1 Si (×3)": 3}}, "search": "The learned potential PET-MAD began 18 scans and 40 guesses with the bonds half made, tried tops in 144 further arrangements of the spectators, and refined the lowest. DFT tried 4 of its lowest paths, and a lower one may exist. Moves between sites, of the spectators too, are taken to be faster than the step.", "known_errors": ["Against 15 barriers of small molecules on Ru, Rh, Ir and NiAl, derived from measurements (three are those of functionals that match molecular beams, one of them RPBE), the mean absolute error was 0.41 eV (46% of the mean size) in rev-vdW-DF2, 0.50 (55%) in r²SCAN+rVV10, 0.35 (39%) in optB88-vdW and 0.16 (18%) in RPBE. On average rev-vdW-DF2 put the 7 from the gas 0.56 eV (77%) too low, the 5 splittings on the surface 0.29 eV (31%) too low and the 3 recombinations 0.28 eV (22%) too high. In rev-vdW-DF2, 29 differences between them of over 0.2 eV (0.87 on average) were 58% off, and 86% had the right sign. So rev-vdW-DF2 missed our pass mark (0.2 eV and 25%, with differences under 50% off and 85% right in sign). RPBE met it. Trends between faces are barely tested. No measured case had a halogen, a precursor or a large ligand, or was on Mo or a silicide.", "That check is of clean faces. Among spectators only two values were checked, water's binding among O on Ru and CO's barrier to burning among O on Rh (with 0.44 of a layer, against the measured 0.5), and the mean absolute error was 0.18 eV (20% of the mean size) in rev-vdW-DF2, 0.33 (37%) in r²SCAN+rVV10, 0.18 (21%) in optB88-vdW and 0.27 (30%) in RPBE. These are too few for a pass.", "A lower arrangement may exist. A fragment that is no step's reactant has seldom had such a start.", "Of 161 random states and tops on covered faces, a search twice as long from another seed found one lower by over 0.1 eV for 29 (18%), by 1.12 eV at most, and only a higher one for 25. It found one for 1 of the 2 that had none.", "In 14 random cases with no spin in the narrower cells, VASP's r²SCAN+rVV10 gave the saddles' heights over their two ends within 0.008 eV of this program's on average (1.0% of their mean size), and 0.04 eV at worst."], "outcome": "In DFT a rough band between a minimum of the reactants and one of the products showed no saddle above both, so the top is the highest minimum on it.", "top_above_the_reactants_eV": {"covered": {"rev-vdW-DF2": 0.0, "r²SCAN+rVV10": 0.01, "optB88-vdW": 0.0, "RPBE": -0.02, "range": "0.03 eV, of values near zero (0.01 eV without RPBE)"}, "clean": {"rev-vdW-DF2": 0.18, "r²SCAN+rVV10": 0.12, "optB88-vdW": 0.28, "RPBE": 0.33}}, "top_above_the_free_molecule_eV": {"covered": {"rev-vdW-DF2": -0.33, "r²SCAN+rVV10": -0.41, "optB88-vdW": -0.31, "RPBE": 0.41, "range": "0.82 eV, 225% of their mean size (0.10 eV without RPBE)", "signs": "differ, but only by RPBE's"}, "clean": {"rev-vdW-DF2": -0.2, "r²SCAN+rVV10": -0.3, "optB88-vdW": -0.13, "RPBE": 0.48}}, "top_above_the_products_eV": {"covered": {"rev-vdW-DF2": 1.21, "r²SCAN+rVV10": 1.32, "optB88-vdW": 1.34, "RPBE": 1.35, "range": "0.14 eV, 11% of their mean size (0.13 eV without RPBE)"}, "clean": {"rev-vdW-DF2": 1.38, "r²SCAN+rVV10": 1.51, "optB88-vdW": 1.48, "RPBE": 1.48}}, "reaction_energy_eV": {"covered": {"rev-vdW-DF2": -1.21, "r²SCAN+rVV10": -1.31, "optB88-vdW": -1.34, "RPBE": -1.37, "range": "0.16 eV, 12% of their mean size (0.13 eV without RPBE)", "signs": "agree"}, "clean": {"rev-vdW-DF2": -1.2, "r²SCAN+rVV10": -1.39, "optB88-vdW": -1.19, "RPBE": -1.16}}, "rise_of_the_top_from_the_clean_face_eV": {"rev-vdW-DF2": -0.13, "r²SCAN+rVV10": -0.11, "optB88-vdW": -0.18, "RPBE": -0.07, "range": "0.11 eV, 90% of their mean size (0.07 eV without RPBE)", "signs": "agree"}, "rates": {"about": "By transition-state theory, at kT/h over the highest in free energy of the top and the two sides, with no tunnelling, diffusion or count of equivalent paths. Where two fragments meet, a constant is per site, and is to be multiplied by both coverages. The adsorbate's atoms vibrate harmonically on a rigid slab, with imaginary modes and those under 50 cm⁻¹ raised to that, which understates the entropy of what is loosely bound. They leave out the layer's own vibrations and the entropy of its arrangements.", "°C": [200, 300, 400], "forward": {"rev-vdW-DF2_zero_point_change_to_the_top_eV": 0.0, "rev-vdW-DF2_prefactor_over_the_top_at_300_°C_per_s": "1.0e+13", "log10_rate_constant_per_s": {"rev-vdW-DF2": [12.9, 13.0, 13.1], "r²SCAN+rVV10": [12.9, 13.0, 13.1], "optB88-vdW": [12.9, 13.0, 13.1], "RPBE": [13.0, 13.1, 13.1], "range": [0.1, 0.1, 0.0], "range_without_RPBE": [0.0, 0.0, 0.0]}}, "backward": {"rev-vdW-DF2_zero_point_change_to_the_top_eV": -0.02, "rev-vdW-DF2_prefactor_over_the_top_at_300_°C_per_s": "1.8e+13", "log10_rate_constant_per_s": {"rev-vdW-DF2": [0.4, 2.8, 4.4], "r²SCAN+rVV10": [-0.7, 1.8, 3.6], "optB88-vdW": [-0.9, 1.6, 3.4], "RPBE": [-1.2, 1.4, 3.3], "range": [1.6, 1.4, 1.1], "range_without_RPBE": [1.3, 1.2, 1.0]}}, "from_the_gas": {"about": "Of an ideal gas that is trapped at every collision, and then either leaves or takes this step, on 15 sites a nm². It assumes a free way to where the path begins, which may be a ready hole in the layer, so the real chance may be orders of magnitude lower.", "collisions_per_site_and_s_at_10_Pa": [12000.0, 11000.0, 10000.0], "log10_chance_per_collision_if_the_way_in_is_free": {"rev-vdW-DF2": [-0.1, -0.3, -0.4], "r²SCAN+rVV10": [0.0, -0.1, -0.2], "optB88-vdW": [-0.2, -0.4, -0.6], "RPBE": [-7.6, -6.6, -5.9], "range": [7.6, 6.5, 5.7], "range_without_RPBE": [0.2, 0.3, 0.4]}}}, "in_rev-vdW-DF2": {"apart": {"SiH3CH3*": "Si to 1 Ni; H to 1 Ni", "SiH2CH3*": "Si to 1 Si", "H*": "H to 1 Si"}, "along_the_path": {"before": {"eV_against_the_top_on_the_structures_mesh": 0.0, "parting_Si5–H7_Å": 1.85, "bonded": "Si to 1 Ni; H to 1 Ni"}, "top": {"eV_against_the_top_on_the_structures_mesh": 0.0, "parting_Si5–H7_Å": 1.85, "bonded": "Si to 1 Ni; H to 1 Ni"}, "after": {"eV_against_the_top_on_the_structures_mesh": -0.3, "parting_Si5–H7_Å": 3.18, "bonded": "Si to 1 Ni and 1 Si; H to 1 Ni and 2 Si; H to 1 Ni"}}, "at_the_top": {"bonds_to_the_slab_Å": {"Si5–Ni(s)": [2.38], "H7–Ni(s)": [1.5]}, "own_bonds_Å": {"C1–H2": 1.1, "C1–H3": 1.1, "C1–H4": 1.1, "C1–Si5": 1.9, "Si5–H6": 1.51, "Si5–H7": 1.85, "Si5–H8": 1.5}, "bader_charge_e": -0.04, "bader_charges_e": {"C1": -0.69, "H2": 0.01, "H3": 0.0, "H4": 0.01, "Si5": 2.23, "H6": -0.65, "H7": -0.28, "H8": -0.66}, "work_function_eV": {"the_layer_alone": 3.83, "with_it": 3.84}, "wavenumbers_cm-1": "60 69 97 113 140 223 362 498 567 651 662 722 832 852 905 1225 1399 1406 1851 2047 2091 2930 3003 3012", "to_the_nearest_spectators_Å": ["H8–H(l) 2.42", "H7–C(l) 2.61", "H4–H(l) 2.62"], "structure_Å": "C1 0.00 0.00 3.32; H2 -0.23 0.48 4.28; H3 0.34 -1.03 3.52; H4 0.83 0.54 2.84; Si5 -1.54 -0.01 2.22; H6 -2.19 1.36 2.28; H7 -0.77 -1.30 1.15; H8 -2.52 -0.93 2.88; Ni(s) -1.38 -0.66 -0.07; H(l) -4.65 -1.69 3.78; C(l) -1.24 -3.84 1.49; H(l) 2.89 2.16 2.84"}}, "notes": ["SiH3CH3* is bound differently on the clean face (no bond to the slab), so the two faces' values are of unlike states.", "Some of the clean face's values are from a cell of another width.", "In RPBE the reactant lies above the free molecule at this structure, so barriers and rates from that state mean little there."], "doubts": ["The barrier to getting through the layer from the gas has no estimate here, and may be what limits this step."], "notes_on_the_results": {"doubts": ["Another path has a saddle in rev-vdW-DF2, at +0.15 eV from this top."]}, "run_times": ["a search for a fragment's layers with the learned potential PET-MAD (200 atoms): 2,948 s on 16 vCPUs (AMD EPYC).", "anneals by molecular dynamics, and relaxations with a learned potential, and not DFT (168 atoms): 89 s on one shared H100.", "relaxations with a learned potential, and not DFT (168 atoms): 2 s on one shared H100.", "rev-vdW-DF2 relaxation of a slab in our DFT code, 4 runs (168 atoms): 301 to 651 s each on 16 vCPUs (AMD EPYC).", "rev-vdW-DF2 single point on a slab in our DFT code, with a search for lower electronic states, 3 runs (168 to 176 atoms): 46 to 1,378 s each on 16 vCPUs (AMD EPYC, Intel Xeon).", "a search for a fragment's poses with the learned potential PET-MAD (128 atoms): 429 s on 16 vCPUs (Intel Xeon).", "a search for a step's saddles with the learned potential PET-MAD, 2 runs (128 to 176 atoms): 2,665 to 3,706 s each on 16 vCPUs (AMD EPYC).", "a search for a fragment's poses among spectators with the learned potential PET-MAD (176 atoms): 1,122 s on 16 vCPUs (AMD EPYC).", "rev-vdW-DF2 search for a saddle and its ends in our DFT code, with the learned potential PET-MAD choosing the steps (176 atoms): 11,683 s on 16 vCPUs (Intel Xeon).", "r²SCAN+rVV10 single point on a slab in our DFT code, with a search for lower electronic states, 2 runs (168 to 176 atoms): 475 to 719 s each on 16 vCPUs (AMD EPYC, Intel Xeon).", "optB88-vdW single point on a slab in our DFT code, with a search for lower electronic states, 2 runs (168 to 176 atoms): 131 to 177 s each on 16 vCPUs (AMD EPYC, Intel Xeon).", "RPBE single point on a slab in our DFT code, with a search for lower electronic states, 2 runs (168 to 176 atoms): 120 to 132 s each on 16 vCPUs (AMD EPYC, Intel Xeon).", "rev-vdW-DF2 force constants of an adsorbate by finite differences in our DFT code, 2 runs (176 atoms): 911 to 1,314 s each on 16 vCPUs (Intel Xeon)."]}